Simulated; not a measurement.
{"formula": "Cs4YF7", "space_group": "C2/m", "property": "refractive index and optical absorption", "method": {"name": "r²SCAN by independent particles, moved to HSE06's gap, without excitons, local fields, phonons or spin–orbit coupling", "program": "dft", "known_error": "In our tests on 54 crystals with direct gaps over 1.2 eV, it missed the refractive index measured below the gap by 3% on average, while Abbe numbers were about a quarter too high, and absorption near the edge was often only half the measured."}, "notes": ["The onsets rest on HSE06's gap, which is too narrow in such halides, and leave out excitons, which lower a real edge and so take back part of that error. In our tests on five, that gap lay from 1.5 eV under the measured edge of absorption to 0.3 above it.", "The remaining notes are on the crystal's structure and ground state.", "The gap of a halide in r²SCAN is typically 25 to 35% too narrow, by our tests."], "values": {"refractive_index_at_long_wavelengths": 1.47, "electronic_permittivity": 2.15, "refractive_index_at_589_nm": 1.48, "refractive_index_at_589_nm_by_polarisation": {"along b": 1.47, "at 46° from c": 1.48, "at 12° from a": 1.48}, "birefringence_at_long_wavelengths": 0.012, "birefringence_at_589_nm": 0.013, "abbe_number": 78, "onset_of_direct_absorption_at_1_per_μm_eV": 7.2, "onset_above_band_gap_eV": 0.28, "onset_of_direct_absorption_at_10_per_μm_eV": 8.75, "direct_absorption_at_589_nm_per_μm": 0, "efficiency_of_an_ideal_solar_cell_0.5_μm_thick_by_direct_absorption_percent": 0.0}, "structure": {"cell": {"a": 14.769, "b": 4.473, "c": 11.252, "beta": 124.01}, "sites": [["Cs", "4i", 0.2825, 0, 0.6645], ["Cs", "4i", 0.4198, 0, 0.2649], ["Y", "2a", 0, 0, 0], ["F", "2b", 0, 0.5, 0], ["F", "4i", 0.0242, 0, 0.208], ["F", "4i", 0.1747, 0, 0.1088], ["F", "4i", 0.3645, 0, 0.4764]], "relaxed_in": "r²SCAN", "starting_structure": "a calculated one from the Alexandria database"}, "ground_state": {"method": "r²SCAN", "program": "dft", "energy_above_hull_meV_per_atom": 60, "magnetic_order": "none"}, "notes_on_the_results": {"notes": ["Every transition is moved up by 1.13 eV, which makes the least direct gap 7.00 eV, as in HSE06. The band gap in HSE06 is 6.92 eV, and without phonons nothing is absorbed between the two.", "The transition across r²SCAN's least direct gap, at Γ, is forbidden or nearly so: its Kane energy 2|p|²/m is under 0.01 eV. The first transition at that point whose mean Kane energy is 1 eV or more lies 2.77 eV higher.", "The polarisations' onsets lie close together: their spread, from where one reaches 1 per μm to where all do, is 0.04 eV.", "Up to 14 eV, the mean ε₂, smoothed by 0.1 eV, has a peak of 1.9 at 11.3 eV."]}, "run_times": {"this_property": ["HSE06 single point with band energies (12 atoms, 24 k-points, bands at 4 k-points): 12 s on 16 vCPUs (Intel Xeon).", "r²SCAN single point with independent-particle optics (12 atoms, 81 k-points, 114 bands, k·p interpolation between the k-points): 81 s on 4 vCPUs (Intel Xeon).", "r²SCAN single point with independent-particle optics (12 atoms, 81 k-points, 1 k-point for the optics, 41 empty bands): 30 s on 4 vCPUs (Intel Xeon).", "Together these used 11 vCPU-minutes."]}}